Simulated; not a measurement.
{"formula": "ZnWO4", "space_group": "P2/c", "property": "sound speeds, the Debye temperature, and rough estimates of the thermal conductivity", "method": {"name": "Christoffel's equation for sound, starting from the crystal as relaxed in rev-vdW-DF2", "program": "VASP 6.6.1", "run_in": "rev-vdW-DF2", "by_quantity": ["Debye temperature, longitudinal speed of sound, transverse speed of sound: rev-vdW-DF2, from the elastic constants"], "in_general": "The elastic constants, from strained cells in the ground state's own method, give the speeds and the Debye temperature. Cahill's model gives the conductivity of a glass, and Slack's formula a rough one for the crystal, with no scattering calculated and the anharmonicity guessed from Poisson's ratio. In our test on 51 measured crystals, with r²SCAN's elastic constants, Slack's was typically off by a factor of 2.6, either way. The ground state's own program gives the stresses. Our own scripts fit the elastic constants to them, and apply the published formulas."}, "values": {"longitudinal_sound_speed_of_a_polycrystal_in_km/s": 5.29, "shear_sound_speed_of_a_polycrystal_in_km/s": 2.59, "Debye_mean_of_the_sound_speeds_in_km/s": 2.88, "highest_sound_speed_in_any_direction_in_km/s": 6.02, "lowest_sound_speed_in_any_direction_in_km/s": 1.8, "acoustic_impedance_of_a_polycrystal_in_MRayl": 41.2, "Debye_temperature_from_the_elastic_constants_in_K": 384, "least_lattice_thermal_conductivity_at_300_K_by_Cahill's_model_in_W/(m_K)": 1.02, "lattice_thermal_conductivity_at_300_K_by_Slack's_formula_in_W/(m_K)": 2.9}, "structure": {"cell": {"a": 4.692, "b": 5.758, "c": 4.941, "beta": 90.61}, "sites": [["Zn", "2e", 0, 0.1797, 0.25], ["W", "2f", 0.5, 0.6815, 0.25], ["O", "4g", 0.2435, 0.124, 0.597], ["O", "4g", 0.283, 0.3947, 0.0642]], "relaxed_in": "rev-vdW-DF2", "starting_structure": "a measured one from the Crystallography Open Database"}, "notes_on_the_results": {"notes": ["Sound, from the elastic constants by VASP's rev-vdW-DF2: in a polycrystal 5.29 km/s lengthwise and 2.59 in shear, from a bulk modulus of 148 GPa, a shear modulus of 52.2 GPa and a density of 7.79 g/cm³. Its acoustic impedance is 41.2 MRayl.", "The three waves' speeds in km/s are 5.33, 2.93 and 1.80 along a; 5.06, 2.90 and 1.80 along b; 5.97, 2.95 and 2.90 along c. Over all directions they range from 1.80 to 6.02.", "Debye temperature: 384 K, from a mean speed of 2.88 km/s, which is over the single crystal's directions and weights the slowest waves most.", "Cahill's model gives 1.02 W/(m K) at 300 K for the conductivity that its lattice would have as a glass, which is roughly the least that it could have.", "Slack's formula gives 2.9 W/(m K) at 300 K, for 12 atoms in the primitive cell and a Grüneisen parameter of 2.07, which is only guessed from Poisson's ratio, 0.34. No scattering of phonons was calculated."]}, "run_times": {"this_calculation": ["The learned potential PET-OMat, finite-difference Hessian to precondition DFT's relaxation, 9 runs (12 atoms): 9 to 12 s each on 4 vCPUs (AMD EPYC), summing to 96 s.", "VASP, rev-vdW-DF2 relaxation in a fixed cell for the elastic constants, 9 runs (12 atoms, 150 k-points): from 2.8 min (2 steps) to 9.2 min (5 steps) on 16 vCPUs, summing to 52 min.", "Together these used 14 vCPU-hours."]}}